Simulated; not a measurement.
{"formula": "K2Tl3Br5", "space_group": "C2/m", "property": "Bader charges", "method": {"name": "r²SCAN+rVV10, with Bader's analysis of the density", "program": "our DFT code", "known_error": "In our tests on over 100 crystals, our DFT code's and VASP's mean charges of an element differed by 0.01 e in the median, and by about 0.3 e at most, in perchlorates, where our DFT code's match a calculation with all the electrons."}, "notes": ["Sites are numbered by element in the order of the structure's list, and are given only where an element's atoms differ by 0.05 e or more.", "A Bader charge is not an oxidation state: in a salt it's usually smaller, and in an alloy it also counts how the atoms share the space.", "Our own script averages the atoms' charges, and gives any maximum of the density on a bond between two like atoms of a non-metal or metalloid to those atoms.", "The values leave out spin–orbit coupling.", "The remaining notes are on the crystal's structure and ground state.", "Without spin–orbit coupling, the gap in r²SCAN+rVV10 of a halide of Tl or Pb is typically about 10% too narrow.", "With spin–orbit coupling a gap in r²SCAN+rVV10 is usually too narrow, so it needn't be nearer the real one than the gap without."], "values": {"mean_charges_e": {"K": 0.85, "Tl": 0.65, "Br": -0.73}, "charges_of_unlike_sites_e": {"Br1": -0.76, "Br2": -0.7, "Br3": -0.75}, "mean_basin_volumes_Å3": {"K": 22.4, "Tl": 33.5, "Br": 41.2}}, "structure": {"cell": {"a": 17.171, "b": 4.325, "c": 11.862, "beta": 126.73}, "sites": [["K", "4i", 0.1648, 0, 0.7657], ["Tl", "2a", 0, 0, 0], ["Tl", "4i", 0.3896, 0, 0.6366], ["Br", "2d", 0, 0.5, 0.5], ["Br", "4i", 0.2187, 0, 0.3009], ["Br", "4i", 0.3882, 0, 0.0743]], "relaxed_in": "r²SCAN+rVV10", "starting_structure": "a calculated one from the Alexandria database"}, "ground_state": {"method": "r²SCAN+rVV10", "program": "our DFT code", "energy_above_hull_meV_per_atom": 66, "magnetic_order": "none"}, "run_times": {"this_property": ["Our DFT code, r²SCAN+rVV10 single point with Bader charges (10 atoms, 120 k-points): 9 s on 16 vCPUs (Intel Xeon)."]}}